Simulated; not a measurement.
{"formula": "CdZnTe2", "space_group": "P3m1", "property": "band gap under pressure", "method": {"name": "r²SCAN+rVV10, from cells of slightly less and more volume with the shape and atoms relaxed, at 0 K", "program": "dft", "known_error": "In our tests of r²SCAN on nine mostly stiff crystals without moments, the gap's dE/d ln V was on average 1.0 eV from the measured one and its dE/dP 7 meV per GPa, though a soft crystal's error per GPa can be many times that."}, "notes": ["The slopes leave out spin–orbit coupling, which can change them.", "The remaining notes are on the crystal's structure and ground state.", "The gap in r²SCAN+rVV10 is typically 20 to 30% too narrow, by our tests.", "With spin–orbit coupling a gap in r²SCAN+rVV10 is usually too narrow, so it needn't be nearer the real one than the gap without."], "structure": {"cell": {"a": 4.434, "c": 7.355}, "sites": [["Cd", "1a", 0, 0, 0], ["Zn", "1b", "1/3", "2/3", 0.4924], ["Te", "1a", 0, 0, 0.3819], ["Te", "1b", "1/3", "2/3", 0.8508]], "relaxed_in": "r²SCAN+rVV10", "starting_structure": "a calculated one from the Alexandria database"}, "values": {"gap_slope_with_pressure_meV_per_GPa": 65.8, "gap_slope_with_log_volume_eV": -3.01, "least_direct_gap_slope_with_log_volume_eV": -3.01, "hydrostatic_bulk_modulus_GPa": 45.7}, "ground_state": {"method": "r²SCAN+rVV10", "program": "dft", "energy_above_hull_meV_per_atom": 25, "band_gap_eV": 1.25, "band_gap_with_spin_orbit_eV": 0.98, "magnetic_order": "none"}, "notes_on_the_results": {"notes": ["With 2% less and more volume (steps of 0.02 in ln V), and the shape and atoms relaxed, the pressure changes by +0.95 and −0.87 GPa, which is a bulk modulus of 45.7 GPa. Each 1% of volume changes a by 0.36% and c by 0.27%.", "The r²SCAN+rVV10 gap changes by +60 meV when squeezed and by −60 meV when stretched, so dE/d ln V is −3.01 eV and dE/dP is 65.8 meV per GPa.", "The gap stays direct, so the least direct gap has nearly the same slope.", "The remaining notes are on the crystal's structure and ground state.", "Another structure of this formula, one from the Materials Project in space group I-42d, lies 22 meV per atom below the crystal."]}, "run_times": {"this_property": ["r²SCAN+rVV10 relaxation in a fixed cell, 5 runs (4 atoms, 375 k-points): from 9 s (1 step) to 19 s (4 steps) on 4 vCPUs (AMD EPYC), summing to 76 s.", "r²SCAN+rVV10 single point with band energies, 3 runs (4 atoms, bands at 46 k-points): from 7 s (75 k-points) to 8 s (100 k-points) on 4 vCPUs (AMD EPYC), summing to 22 s.", "Together these used 6.5 vCPU-minutes."]}}